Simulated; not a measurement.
{"material": "amorphous Si₀.₉B₀.₁O₁.₉₅ on 4H-SiC", "family": "amorphous insulators on GaN and silicon carbide", "design": {"channel": "4H-SiC", "host": "Si", "guest": "B", "share": 0.1, "nitrogen": 0}, "what": "one periodic stack of amorphous Si₀.₉B₀.₁O₁.₉₅ and 4H-SiC(0001), with two interfaces", "formula": "B4C120H24O84Si153", "method": "Quenched from the melt with the learned potential PET-MAD, and partly relaxed in r²SCAN with the channel's inner planes held. The barriers use this stack's line-up, HSE06 edges for the channel, and dielectric-dependent PBE0 edges for the vibrating glass. The channel is two mirrored halves, whose backs are capped with hydrogen and face each other across a gap.", "check_against_measurements": {"summary": "Barriers for holes were compared with 18 photoemission values from three groups, mostly of simple oxides on GaN. A change of insulator within one group's values was 0.63 eV off, against 1.03 eV for predicting no change, but among the metal oxides alone it was hardly better than predicting no change. Barriers for electrons failed the same check (1.6 eV off, no better than no change), and oxynitrides, the interface's own dipole and the other properties are unchecked.", "properties": {"barrier for holes": {"bar": "missed, with an error in a change of 0.63 eV, where 0.5 was allowed and predicting no change gives 1.03", "least_change_taken_as_resolved": "0.65 eV"}}, "failed": {"barrier for electrons": "an error in a change of 1.63 eV, against a bar of 0.50 and 1.60 for predicting no change"}}, "known_limit": "Against 12 measured cases on GaN and SiC, ten of this method's conduction edges were within about 0.8 eV, as often high as low. MgO's was about 3 eV too low, and that of an oxide of Al and Ti 1.5 eV too high. So a change in the barrier for electrons between insulators was no better than predicting none.", "caveats": ["By our own rule, a cell is partly crystallised if its cations' strongest Bragg peak is over half a perfect crystal's. Glassy ones have 0.15 to 0.4 of it, and some lie between.", "The hybrid's gaps of these glasses can miss those of real films by about 2 eV either way. Silica's is 9.9 eV against a measured 8.9 (Afanas'ev and Stesmans, 2000), and MgO's barriers on GaN are 2.3 eV for holes and 0.1 for electrons, against a measured 1.2 and 2.8 (Supardan and colleagues, 2019)."], "against_photoemission": "This very pair wasn't compared. In the check's SiO₂ on 4H-SiC, the insulator's conduction edge over the channel's valence edge is 0.13 eV above one group's measured value, and the barrier for holes is 0.88 eV above one group's measured value. This design may miss by another amount.", "quench_ps": 13.8, "partly_crystallised": false, "strongest_bragg_peak_of_the_cations": 0.213, "barriers_ev": {"electrons": 4.448, "holes": 2.435}, "r2scan_gap_at_one_k_point_ev": 0.081, "largest_force_left_ev_angstrom": 0.06, "structure_from_learned_potential": {"lattice_angstrom": [[9.228, 5.328, 0.0], [-9.228, 5.328, 0.0], [0.0, 0.0, 46.34]], "sites_fractional": [["Si", 0.0048, 0.5066, 0.5914], ["Si", 0.1757, 0.8433, 0.5909], ["Si", 0.9978, 0.0087, 0.5893], ["Si", 0.1738, 0.3427, 0.5915], ["Si", 0.3323, 0.6717, 0.5913], ["Si", 0.3309, 0.1672, 0.5908], ["Si", 0.4955, 0.4993, 0.5902], ["Si", 0.6602, 0.8352, 0.5944], ["Si", 0.5108, 0.0165, 0.5931], ["Si", 0.6695, 0.3416, 0.5896], ["Si", 0.842, 0.6841, 0.5939], ["Si", 0.8342, 0.1729, 0.5906], ["C", 0.1681, 0.6731, 0.5775], ["C", 0.3409, 0.0075, 0.5776], ["C", 0.168, 0.1743, 0.5777], ["C", 0.3347, 0.5073, 0.5767], ["C", 0.4996, 0.841, 0.5799], ["C", 0.4989, 0.3349, 0.5774], ["C", 0.6672, 0.6707, 0.5803], ["C", 0.8267, 0.0012, 0.5779], ["C", 0.6712, 0.1755, 0.5763], ["C", 0.8386, 0.5122, 0.5795], ["C", 0.0063, 0.8432, 0.5779], ["C", 0.0046, 0.3384, 0.5784], ["Si", 0.1668, 0.6677, 0.5369], ["Si", 0.3353, 0.0013, 0.537], ["Si", 0.167, 0.1683, 0.5368], ["Si", 0.3332, 0.5011, 0.5365], ["Si", 0.5002, 0.8351, 0.5379], ["Si", 0.4994, 0.3329, 0.5367], ["Si", 0.6671, 0.6679, 0.538], ["Si", 0.831, 0.9995, 0.5371], ["Si", 0.6669, 0.1674, 0.5365], ["Si", 0.8347, 0.503, 0.5376], ["Si", 0.0009, 0.8344, 0.5371], ["Si", 0.001, 0.334, 0.5372], ["C", 0.1667, 0.5, 0.5236], ["C", 0.3333, 0.8333, 0.5236], ["C", 0.1667, 1.0, 0.5236], ["C", 0.3333, 0.3333, 0.5236], ["C", 0.5, 0.6667, 0.5236], ["C", 0.5, 0.1667, 0.5236], ["C", 0.6667, 0.5, 0.5236], ["C", 0.8333, 0.8333, 0.5236], ["C", 0.6667, 1.0, 0.5236], ["C", 0.8333, 0.3333, 0.5236], ["C", 0.0, 0.6667, 0.5236], ["C", 0.0, 0.1667, 0.5236], ["Si", 0.1667, 0.5, 0.4827], ["Si", 0.3333, 0.8333, 0.4827], ["Si", 0.1667, 1.0, 0.4827], ["Si", 0.3333, 0.3333, 0.4827], ["Si", 0.5, 0.6667, 0.4827], ["Si", 0.5, 0.1667, 0.4827], ["Si", 0.6667, 0.5, 0.4827], ["Si", 0.8333, 0.8333, 0.4827], ["Si", 0.6667, 1.0, 0.4827], ["Si", 0.8333, 0.3333, 0.4827], ["Si", 0.0, 0.6667, 0.4827], ["Si", 0.0, 0.1667, 0.4827], ["C", 0.1667, 0.6667, 0.4691], ["C", 0.3333, 0.0, 0.4691], ["C", 0.1667, 0.1667, 0.4691], ["C", 0.3333, 0.5, 0.4691], ["C", 0.5, 0.8333, 0.4691], ["C", 0.5, 0.3333, 0.4691], ["C", 0.6667, 0.6667, 0.4691], ["C", 0.8333, 0.0, 0.4691], ["C", 0.6667, 0.1667, 0.4691], ["C", 0.8333, 0.5, 0.4691], ["C", 0.0, 0.8333, 0.4691], ["C", 0.0, 0.3333, 0.4691], ["Si", 0.1667, 0.6667, 0.4284], ["Si", 0.3333, 0.0, 0.4284], ["Si", 0.1667, 0.1667, 0.4284], ["Si", 0.3333, 0.5, 0.4284], ["Si", 0.5, 0.8333, 0.4284], ["Si", 0.5, 0.3333, 0.4284], ["Si", 0.6667, 0.6667, 0.4284], ["Si", 0.8333, 0.0, 0.4284], ["Si", 0.6667, 0.1667, 0.4284], ["Si", 0.8333, 0.5, 0.4284], ["Si", 0.0, 0.8333, 0.4284], ["Si", 0.0, 0.3333, 0.4284], ["C", 1.0, 0.5, 0.4149], ["C", 0.1667, 0.8333, 0.4149], ["C", 0.0, 0.0, 0.4149], ["C", 0.1667, 0.3333, 0.4149], ["C", 0.3333, 0.6667, 0.4149], ["C", 0.3333, 0.1667, 0.4149], ["C", 0.5, 0.5, 0.4149], ["C", 0.6667, 0.8333, 0.4149], ["C", 0.5, 1.0, 0.4149], ["C", 0.6667, 0.3333, 0.4149], ["C", 0.8333, 0.6667, 0.4149], ["C", 0.8333, 0.1667, 0.4149], ["Si", 1.0, 0.5, 0.374], ["Si", 0.1667, 0.8333, 0.374], ["Si", 0.0, 0.0, 0.374], ["Si", 0.1667, 0.3333, 0.374], ["Si", 0.3333, 0.6667, 0.374], ["Si", 0.3333, 0.1667, 0.374], ["Si", 0.5, 0.5, 0.374], ["Si", 0.6667, 0.8333, 0.374], ["Si", 0.5, 1.0, 0.374], ["Si", 0.6667, 0.3333, 0.374], ["Si", 0.8333, 0.6667, 0.374], ["Si", 0.8333, 0.1667, 0.374], ["C", 0.1667, 0.6667, 0.3604], ["C", 0.3333, 0.0, 0.3604], ["C", 0.1667, 0.1667, 0.3604], ["C", 0.3333, 0.5, 0.3604], ["C", 0.5, 0.8333, 0.3604], ["C", 0.5, 0.3333, 0.3604], ["C", 0.6667, 0.6667, 0.3604], ["C", 0.8333, 0.0, 0.3604], ["C", 0.6667, 0.1667, 0.3604], ["C", 0.8333, 0.5, 0.3604], ["C", 0.0, 0.8333, 0.3604], ["C", 0.0, 0.3333, 0.3604], ["H", 0.1667, 0.6667, 0.3373], ["H", 0.3333, 0.0, 0.3373], ["H", 0.1667, 0.1667, 0.3373], ["H", 0.3333, 0.5, 0.3373], ["H", 0.5, 0.8333, 0.3373], ["H", 0.5, 0.3333, 0.3373], ["H", 0.6667, 0.6667, 0.3373], ["H", 0.8333, 0.0, 0.3373], ["H", 0.6667, 0.1667, 0.3373], ["H", 0.8333, 0.5, 0.3373], ["H", 0.0, 0.8333, 0.3373], ["H", 0.0, 0.3333, 0.3373], ["Si", 0.9797, 0.4682, 0.0002], ["Si", 0.1635, 0.8308, 0.9992], ["Si", 0.9967, 0.9996, 0.998], ["Si", 0.1658, 0.3301, 0.0036], ["Si", 0.3261, 0.6588, 0.0001], ["Si", 0.3284, 0.1591, 0.0018], ["Si", 0.4907, 0.4976, 0.0008], ["Si", 0.664, 0.826, 0.9963], ["Si", 0.4934, 0.9957, 0.0001], ["Si", 0.6615, 0.3308, 0.0067], ["Si", 0.8252, 0.6615, 0.9991], ["Si", 0.841, 0.192, 0.9998], ["C", 0.1544, 0.6558, 0.0105], ["C", 0.3294, 0.9939, 0.0152], ["C", 0.1637, 0.1612, 0.0139], ["C", 0.3307, 0.4986, 0.016], ["C", 0.4976, 0.8294, 0.0112], ["C", 0.4951, 0.3317, 0.0133], ["C", 0.662, 0.6632, 0.0133], ["C", 0.8287, 0.0043, 0.0093], ["C", 0.662, 0.1637, 0.0132], ["C", 0.8296, 0.4976, 0.0133], ["C", 0.9944, 0.8298, 0.0117], ["C", 0.0052, 0.3296, 0.018], ["Si", 0.1641, 0.6642, 0.0534], ["Si", 0.3321, 0.9983, 0.055], ["Si", 0.1652, 0.1647, 0.0547], ["Si", 0.3332, 0.5006, 0.0555], ["Si", 0.5, 0.8323, 0.0535], ["Si", 0.4993, 0.3334, 0.0552], ["Si", 0.6658, 0.6669, 0.0541], ["Si", 0.8325, 0.0012, 0.0528], ["Si", 0.666, 0.1655, 0.055], ["Si", 0.8336, 0.5007, 0.055], ["Si", 0.9992, 0.8332, 0.0536], ["Si", 0.0012, 0.3329, 0.0566], ["C", 0.1667, 0.5, 0.0678], ["C", 0.3333, 0.8333, 0.0678], ["C", 0.1667, 1.0, 0.0678], ["C", 0.3333, 0.3333, 0.0678], ["C", 0.5, 0.6667, 0.0678], ["C", 0.5, 0.1667, 0.0678], ["C", 0.6667, 0.5, 0.0678], ["C", 0.8333, 0.8333, 0.0678], ["C", 0.6667, 1.0, 0.0678], ["C", 0.8333, 0.3333, 0.0678], ["C", 0.0, 0.6667, 0.0678], ["C", 0.0, 0.1667, 0.0678], ["Si", 0.1667, 0.5, 0.1087], ["Si", 0.3333, 0.8333, 0.1087], ["Si", 0.1667, 1.0, 0.1087], ["Si", 0.3333, 0.3333, 0.1087], ["Si", 0.5, 0.6667, 0.1087], ["Si", 0.5, 0.1667, 0.1087], ["Si", 0.6667, 0.5, 0.1087], ["Si", 0.8333, 0.8333, 0.1087], ["Si", 0.6667, 1.0, 0.1087], ["Si", 0.8333, 0.3333, 0.1087], ["Si", 0.0, 0.6667, 0.1087], ["Si", 0.0, 0.1667, 0.1087], ["C", 0.1667, 0.6667, 0.1223], ["C", 0.3333, 0.0, 0.1223], ["C", 0.1667, 0.1667, 0.1223], ["C", 0.3333, 0.5, 0.1223], ["C", 0.5, 0.8333, 0.1223], ["C", 0.5, 0.3333, 0.1223], ["C", 0.6667, 0.6667, 0.1223], ["C", 0.8333, 0.0, 0.1223], ["C", 0.6667, 0.1667, 0.1223], ["C", 0.8333, 0.5, 0.1223], ["C", 0.0, 0.8333, 0.1223], ["C", 0.0, 0.3333, 0.1223], ["Si", 0.1667, 0.6667, 0.163], ["Si", 0.3333, 0.0, 0.163], ["Si", 0.1667, 0.1667, 0.163], ["Si", 0.3333, 0.5, 0.163], ["Si", 0.5, 0.8333, 0.163], ["Si", 0.5, 0.3333, 0.163], ["Si", 0.6667, 0.6667, 0.163], ["Si", 0.8333, 0.0, 0.163], ["Si", 0.6667, 0.1667, 0.163], ["Si", 0.8333, 0.5, 0.163], ["Si", 0.0, 0.8333, 0.163], ["Si", 0.0, 0.3333, 0.163], ["C", 1.0, 0.5, 0.1765], ["C", 0.1667, 0.8333, 0.1765], ["C", 0.0, 0.0, 0.1765], ["C", 0.1667, 0.3333, 0.1765], ["C", 0.3333, 0.6667, 0.1765], ["C", 0.3333, 0.1667, 0.1765], ["C", 0.5, 0.5, 0.1765], ["C", 0.6667, 0.8333, 0.1765], ["C", 0.5, 1.0, 0.1765], ["C", 0.6667, 0.3333, 0.1765], ["C", 0.8333, 0.6667, 0.1765], ["C", 0.8333, 0.1667, 0.1765], ["Si", 1.0, 0.5, 0.2173], ["Si", 0.1667, 0.8333, 0.2173], ["Si", 0.0, 0.0, 0.2173], ["Si", 0.1667, 0.3333, 0.2173], ["Si", 0.3333, 0.6667, 0.2173], ["Si", 0.3333, 0.1667, 0.2173], ["Si", 0.5, 0.5, 0.2173], ["Si", 0.6667, 0.8333, 0.2173], ["Si", 0.5, 1.0, 0.2173], ["Si", 0.6667, 0.3333, 0.2173], ["Si", 0.8333, 0.6667, 0.2173], ["Si", 0.8333, 0.1667, 0.2173], ["C", 0.1667, 0.6667, 0.2309], ["C", 0.3333, 0.0, 0.2309], ["C", 0.1667, 0.1667, 0.2309], ["C", 0.3333, 0.5, 0.2309], ["C", 0.5, 0.8333, 0.2309], ["C", 0.5, 0.3333, 0.2309], ["C", 0.6667, 0.6667, 0.2309], ["C", 0.8333, 0.0, 0.2309], ["C", 0.6667, 0.1667, 0.2309], ["C", 0.8333, 0.5, 0.2309], ["C", 0.0, 0.8333, 0.2309], ["C", 0.0, 0.3333, 0.2309], ["H", 0.1667, 0.6667, 0.254], ["H", 0.3333, 0.0, 0.254], ["H", 0.1667, 0.1667, 0.254], ["H", 0.3333, 0.5, 0.254], ["H", 0.5, 0.8333, 0.254], ["H", 0.5, 0.3333, 0.254], ["H", 0.6667, 0.6667, 0.254], ["H", 0.8333, 0.0, 0.254], ["H", 0.6667, 0.1667, 0.254], ["H", 0.8333, 0.5, 0.254], ["H", 0.0, 0.8333, 0.254], ["H", 0.0, 0.3333, 0.254], ["O", 0.8226, 0.1836, 0.6257], ["O", 0.6027, 0.6223, 0.667], ["O", 0.5038, 0.5052, 0.7182], ["Si", 0.1694, 0.5412, 0.6455], ["O", 0.7035, 0.7304, 0.8616], ["O", 0.8985, 0.9001, 0.8233], ["Si", 0.518, 0.4745, 0.6846], ["Si", 0.3375, 0.0103, 0.9517], ["O", 0.0595, 0.6448, 0.7398], ["Si", 0.6959, 0.2093, 0.6398], ["O", 0.085, 0.9446, 0.6632], ["O", 0.7997, 0.6405, 0.9642], ["Si", 0.7582, 0.0725, 0.8723], ["Si", 0.6999, 0.0146, 0.7625], ["O", 0.3204, 0.6311, 0.9652], ["O", 0.5872, 0.8647, 0.7466], ["O", 0.0052, 0.9067, 0.7701], ["Si", 0.7346, 0.7105, 0.9403], ["O", 0.7702, 0.1307, 0.737], ["Si", 0.541, 0.667, 0.8502], ["O", 0.3037, 0.1447, 0.6259], ["O", 0.4607, 0.7595, 0.8507], ["O", 0.1809, 0.5441, 0.7758], ["B", 0.9974, 0.9689, 0.9341], ["O", 0.1815, 0.925, 0.8203], ["Si", 0.0466, 0.3993, 0.7895], ["O", 0.3438, 0.0386, 0.9183], ["O", 0.6652, 0.7893, 0.9615], ["O", 0.4594, 0.4629, 0.6243], ["O", 0.9959, 0.8315, 0.8675], ["O", 0.9752, 0.8307, 0.7212], ["Si", 0.1639, 0.8758, 0.8546], ["O", 0.7928, 0.3748, 0.7231], ["Si", 0.2917, 0.555, 0.8919], ["O", 0.0281, 0.324, 0.7292], ["O", 0.8651, 0.73, 0.6287], ["O", 0.2732, 0.4587, 0.9201], ["O", 0.4596, 0.9635, 0.7125], ["O", 0.818, 0.8824, 0.6703], ["O", 0.6163, 0.4262, 0.8713], ["O", 0.3295, 0.6956, 0.7307], ["O", 0.5451, 0.0574, 0.6284], ["O", 0.3539, 0.0508, 0.6728], ["O", 0.3703, 0.7206, 0.9023], ["O", 0.0681, 0.2612, 0.7814], ["Si", 0.2663, 0.1163, 0.9001], ["Si", 0.6245, 0.5642, 0.7987], ["Si", 0.8669, 0.8757, 0.7897], ["O", 0.0364, 0.0771, 0.7344], ["O", 0.2678, 0.0197, 0.7306], ["O", 0.8388, 0.2261, 0.8867], ["Si", 0.2111, 0.6772, 0.7552], ["O", 0.7119, 0.0562, 0.8377], ["B", 0.3381, 0.3978, 0.6411], ["O", 0.3367, 0.1495, 0.9671], ["O", 0.0263, 0.5076, 0.6265], ["O", 0.3117, 0.8871, 0.8711], ["O", 0.3562, 0.094, 0.7783], ["O", 0.114, 0.0624, 0.9185], ["O", 0.313, 0.6533, 0.6266], ["O", 0.7404, 0.7111, 0.7833], ["Si", 0.4819, 0.827, 0.719], ["Si", 0.8733, 0.8689, 0.8574], ["O", 0.1697, 0.5277, 0.6779], ["O", 0.3559, 0.379, 0.6693], ["Si", 0.0419, 0.5261, 0.8502], ["O", 0.0408, 0.4274, 0.8232], ["O", 0.201, 0.3652, 0.6283], ["O", 0.6215, 0.5786, 0.9186], ["O", 0.5508, 0.8114, 0.6885], ["B", 0.3646, 0.1211, 0.7497], ["O", 0.6743, 0.336, 0.6247], ["Si", 0.6119, 0.0983, 0.8187], ["O", 0.8804, 0.3311, 0.9747], ["Si", 0.7127, 0.4104, 0.8451], ["O", 0.3861, 0.2945, 0.9043], ["O", 0.5943, 0.9706, 0.8877], ["O", 0.8971, 0.3656, 0.7731], ["O", 0.1102, 0.6951, 0.846], ["O", 0.272, 0.8195, 0.7756], ["O", 0.8716, 0.4648, 0.858], ["Si", 0.239, 0.0016, 0.6469], ["O", 0.5182, 0.4577, 0.7745], ["O", 0.7585, 0.2781, 0.6711], ["O", 0.479, 0.006, 0.965], ["O", 0.9979, 0.0007, 0.9634], ["O", 0.8993, 0.5872, 0.6899], ["Si", 0.9317, 0.8847, 0.6473], ["O", 0.5156, 0.588, 0.82], ["Si", 0.3066, 0.9491, 0.7982], ["Si", 0.4349, 0.8495, 0.8773], ["O", 0.8758, 0.8425, 0.9245], ["O", 0.2702, 0.3283, 0.7445], ["O", 0.1776, 0.8019, 0.6952], ["O", 0.6365, 0.8255, 0.6297], ["O", 0.8602, 0.9957, 0.8739], ["O", 0.4353, 0.5346, 0.8763], ["Si", 0.6448, 0.7876, 0.6642], ["O", 0.6343, 0.2492, 0.8318], ["O", 0.1675, 0.3427, 0.9686], ["O", 0.2314, 0.0596, 0.8682], ["O", 0.6156, 0.3988, 0.6838], ["O", 0.4528, 0.4805, 0.966], ["Si", 0.0216, 0.711, 0.7116], ["O", 0.4412, 0.9806, 0.8193], ["O", 0.1934, 0.8627, 0.9643], ["O", 0.9785, 0.0138, 0.6238], ["O", 0.7123, 0.5098, 0.8185], ["O", 0.8112, 0.983, 0.7794], ["O", 0.2025, 0.8621, 0.626], ["B", 0.0116, 0.9401, 0.7411], ["Si", 0.3134, 0.9595, 0.7027], ["Si", 0.8728, 0.3038, 0.7401], ["O", 0.1476, 0.4996, 0.8737], ["Si", 0.4407, 0.3901, 0.7445], ["O", 0.6444, 0.0926, 0.7848], ["Si", 0.52, 0.4508, 0.8943], ["Si", 0.7707, 0.414, 0.6909], ["O", 0.4639, 0.2529, 0.7387], ["Si", 0.3064, 0.4795, 0.9535], ["Si", 0.0977, 0.2409, 0.7471]]}, "structure_after_r2scan": {"lattice_angstrom": [[9.228, 5.328, 0.0], [-9.228, 5.328, 0.0], [0.0, 0.0, 46.34]], "sites_fractional": [["Si", 0.0055, 0.5039, 0.5916], ["Si", 0.1763, 0.8411, 0.5907], ["Si", 0.9982, 0.0059, 0.5894], ["Si", 0.1744, 0.3409, 0.5912], ["Si", 0.3327, 0.6696, 0.5914], ["Si", 0.3318, 0.1649, 0.5908], ["Si", 0.4965, 0.4976, 0.59], ["Si", 0.6613, 0.8325, 0.5943], ["Si", 0.5108, 0.0131, 0.5926], ["Si", 0.6703, 0.339, 0.5898], ["Si", 0.843, 0.6814, 0.5937], ["Si", 0.8349, 0.1704, 0.5902], ["C", 0.1683, 0.6711, 0.5775], ["C", 0.3413, 0.0056, 0.5773], ["C", 0.1686, 0.1724, 0.5778], ["C", 0.3356, 0.5058, 0.5766], ["C", 0.5005, 0.8386, 0.5798], ["C", 0.5001, 0.3332, 0.5775], ["C", 0.6681, 0.6687, 0.5801], ["C", 0.828, 0.9994, 0.5778], ["C", 0.6716, 0.1734, 0.576], ["C", 0.8391, 0.5097, 0.5796], ["C", 0.007, 0.8413, 0.5777], ["C", 0.005, 0.3363, 0.5781], ["Si", 0.1668, 0.6675, 0.5371], ["Si", 0.3354, 0.0011, 0.537], ["Si", 0.167, 0.168, 0.537], ["Si", 0.3333, 0.5009, 0.5366], ["Si", 0.5002, 0.8346, 0.538], ["Si", 0.4997, 0.3324, 0.5369], ["Si", 0.6672, 0.6673, 0.538], ["Si", 0.831, 0.999, 0.5372], ["Si", 0.6668, 0.1671, 0.5365], ["Si", 0.8349, 0.5025, 0.5378], ["Si", 0.0011, 0.8341, 0.5372], ["Si", 0.0012, 0.3337, 0.5372], ["C", 0.1667, 0.5, 0.5236], ["C", 0.3333, 0.8333, 0.5236], ["C", 0.1667, 1.0, 0.5236], ["C", 0.3333, 0.3333, 0.5236], ["C", 0.5, 0.6667, 0.5236], ["C", 0.5, 0.1667, 0.5236], ["C", 0.6667, 0.5, 0.5236], ["C", 0.8333, 0.8333, 0.5236], ["C", 0.6667, 1.0, 0.5236], ["C", 0.8333, 0.3333, 0.5236], ["C", 0.0, 0.6667, 0.5236], ["C", 0.0, 0.1667, 0.5236], ["Si", 0.1667, 0.5, 0.4827], ["Si", 0.3333, 0.8333, 0.4827], ["Si", 0.1667, 1.0, 0.4827], ["Si", 0.3333, 0.3333, 0.4827], ["Si", 0.5, 0.6667, 0.4827], ["Si", 0.5, 0.1667, 0.4827], ["Si", 0.6667, 0.5, 0.4827], ["Si", 0.8333, 0.8333, 0.4827], ["Si", 0.6667, 1.0, 0.4827], ["Si", 0.8333, 0.3333, 0.4827], ["Si", 0.0, 0.6667, 0.4827], ["Si", 0.0, 0.1667, 0.4827], ["C", 0.1667, 0.6667, 0.4691], ["C", 0.3333, 0.0, 0.4691], ["C", 0.1667, 0.1667, 0.4691], ["C", 0.3333, 0.5, 0.4691], ["C", 0.5, 0.8333, 0.4691], ["C", 0.5, 0.3333, 0.4691], ["C", 0.6667, 0.6667, 0.4691], ["C", 0.8333, 0.0, 0.4691], ["C", 0.6667, 0.1667, 0.4691], ["C", 0.8333, 0.5, 0.4691], ["C", 0.0, 0.8333, 0.4691], ["C", 0.0, 0.3333, 0.4691], ["Si", 0.1667, 0.6667, 0.4284], ["Si", 0.3333, 0.0, 0.4284], ["Si", 0.1667, 0.1667, 0.4284], ["Si", 0.3333, 0.5, 0.4284], ["Si", 0.5, 0.8333, 0.4284], ["Si", 0.5, 0.3333, 0.4284], ["Si", 0.6667, 0.6667, 0.4284], ["Si", 0.8333, 0.0, 0.4284], ["Si", 0.6667, 0.1667, 0.4284], ["Si", 0.8333, 0.5, 0.4284], ["Si", 0.0, 0.8333, 0.4284], ["Si", 0.0, 0.3333, 0.4284], ["C", 1.0, 0.5, 0.4149], ["C", 0.1667, 0.8333, 0.4149], ["C", 0.0, 0.0, 0.4149], ["C", 0.1667, 0.3333, 0.4149], ["C", 0.3333, 0.6667, 0.4149], ["C", 0.3333, 0.1667, 0.4149], ["C", 0.5, 0.5, 0.4149], ["C", 0.6667, 0.8333, 0.4149], ["C", 0.5, 1.0, 0.4149], ["C", 0.6667, 0.3333, 0.4149], ["C", 0.8333, 0.6667, 0.4149], ["C", 0.8333, 0.1667, 0.4149], ["Si", 1.0, 0.5, 0.374], ["Si", 0.1667, 0.8333, 0.374], ["Si", 0.0, 0.0, 0.374], ["Si", 0.1667, 0.3333, 0.374], ["Si", 0.3333, 0.6667, 0.374], ["Si", 0.3333, 0.1667, 0.374], ["Si", 0.5, 0.5, 0.374], ["Si", 0.6667, 0.8333, 0.374], ["Si", 0.5, 1.0, 0.374], ["Si", 0.6667, 0.3333, 0.374], ["Si", 0.8333, 0.6667, 0.374], ["Si", 0.8333, 0.1667, 0.374], ["C", 0.1667, 0.6667, 0.3604], ["C", 0.3333, 0.0, 0.3604], ["C", 0.1667, 0.1667, 0.3604], ["C", 0.3333, 0.5, 0.3604], ["C", 0.5, 0.8333, 0.3604], ["C", 0.5, 0.3333, 0.3604], ["C", 0.6667, 0.6667, 0.3604], ["C", 0.8333, 0.0, 0.3604], ["C", 0.6667, 0.1667, 0.3604], ["C", 0.8333, 0.5, 0.3604], ["C", 0.0, 0.8333, 0.3604], ["C", 0.0, 0.3333, 0.3604], ["H", 0.1667, 0.6667, 0.3373], ["H", 0.3333, 0.0, 0.3373], ["H", 0.1667, 0.1667, 0.3373], ["H", 0.3333, 0.5, 0.3373], ["H", 0.5, 0.8333, 0.3373], ["H", 0.5, 0.3333, 0.3373], ["H", 0.6667, 0.6667, 0.3373], ["H", 0.8333, 0.0, 0.3373], ["H", 0.6667, 0.1667, 0.3373], ["H", 0.8333, 0.5, 0.3373], ["H", 0.0, 0.8333, 0.3373], ["H", 0.0, 0.3333, 0.3373], ["Si", 0.9795, 0.4682, 0.0002], ["Si", 0.1644, 0.83, 0.999], ["Si", 0.9975, 0.9978, 0.9974], ["Si", 0.1654, 0.3285, 0.0033], ["Si", 0.3262, 0.657, 0.9994], ["Si", 0.3297, 0.1588, 0.0013], ["Si", 0.4907, 0.4949, 0.0006], ["Si", 0.6645, 0.823, 0.9958], ["Si", 0.4944, 0.994, 0.0], ["Si", 0.663, 0.3295, 0.0047], ["Si", 0.8258, 0.6594, 0.9992], ["Si", 0.84, 0.1896, 0.9997], ["C", 0.1554, 0.6553, 0.0104], ["C", 0.33, 0.9932, 0.0151], ["C", 0.1638, 0.1599, 0.0136], ["C", 0.3305, 0.4973, 0.0158], ["C", 0.498, 0.8272, 0.0109], ["C", 0.4956, 0.33, 0.0134], ["C", 0.6622, 0.6613, 0.0132], ["C", 0.8293, 0.0026, 0.0088], ["C", 0.6617, 0.1613, 0.0135], ["C", 0.8301, 0.497, 0.0138], ["C", 0.9951, 0.8288, 0.0117], ["C", 0.0053, 0.3283, 0.0178], ["Si", 0.1638, 0.6637, 0.0532], ["Si", 0.3323, 0.9984, 0.0548], ["Si", 0.1655, 0.1646, 0.0543], ["Si", 0.3332, 0.5002, 0.0552], ["Si", 0.5, 0.8318, 0.0532], ["Si", 0.4997, 0.3331, 0.0548], ["Si", 0.6656, 0.6662, 0.0539], ["Si", 0.8325, 0.0011, 0.0525], ["Si", 0.6657, 0.1654, 0.0547], ["Si", 0.8332, 0.5002, 0.0548], ["Si", 0.9993, 0.8328, 0.0533], ["Si", 0.0014, 0.3327, 0.0564], ["C", 0.1667, 0.5, 0.0678], ["C", 0.3333, 0.8333, 0.0678], ["C", 0.1667, 1.0, 0.0678], ["C", 0.3333, 0.3333, 0.0678], ["C", 0.5, 0.6667, 0.0678], ["C", 0.5, 0.1667, 0.0678], ["C", 0.6667, 0.5, 0.0678], ["C", 0.8333, 0.8333, 0.0678], ["C", 0.6667, 1.0, 0.0678], ["C", 0.8333, 0.3333, 0.0678], ["C", 0.0, 0.6667, 0.0678], ["C", 0.0, 0.1667, 0.0678], ["Si", 0.1667, 0.5, 0.1087], ["Si", 0.3333, 0.8333, 0.1087], ["Si", 0.1667, 1.0, 0.1087], ["Si", 0.3333, 0.3333, 0.1087], ["Si", 0.5, 0.6667, 0.1087], ["Si", 0.5, 0.1667, 0.1087], ["Si", 0.6667, 0.5, 0.1087], ["Si", 0.8333, 0.8333, 0.1087], ["Si", 0.6667, 1.0, 0.1087], ["Si", 0.8333, 0.3333, 0.1087], ["Si", 0.0, 0.6667, 0.1087], ["Si", 0.0, 0.1667, 0.1087], ["C", 0.1667, 0.6667, 0.1223], ["C", 0.3333, 0.0, 0.1223], ["C", 0.1667, 0.1667, 0.1223], ["C", 0.3333, 0.5, 0.1223], ["C", 0.5, 0.8333, 0.1223], ["C", 0.5, 0.3333, 0.1223], ["C", 0.6667, 0.6667, 0.1223], ["C", 0.8333, 0.0, 0.1223], ["C", 0.6667, 0.1667, 0.1223], ["C", 0.8333, 0.5, 0.1223], ["C", 0.0, 0.8333, 0.1223], ["C", 0.0, 0.3333, 0.1223], ["Si", 0.1667, 0.6667, 0.163], ["Si", 0.3333, 0.0, 0.163], ["Si", 0.1667, 0.1667, 0.163], ["Si", 0.3333, 0.5, 0.163], ["Si", 0.5, 0.8333, 0.163], ["Si", 0.5, 0.3333, 0.163], ["Si", 0.6667, 0.6667, 0.163], ["Si", 0.8333, 0.0, 0.163], ["Si", 0.6667, 0.1667, 0.163], ["Si", 0.8333, 0.5, 0.163], ["Si", 0.0, 0.8333, 0.163], ["Si", 0.0, 0.3333, 0.163], ["C", 1.0, 0.5, 0.1765], ["C", 0.1667, 0.8333, 0.1765], ["C", 0.0, 0.0, 0.1765], ["C", 0.1667, 0.3333, 0.1765], ["C", 0.3333, 0.6667, 0.1765], ["C", 0.3333, 0.1667, 0.1765], ["C", 0.5, 0.5, 0.1765], ["C", 0.6667, 0.8333, 0.1765], ["C", 0.5, 1.0, 0.1765], ["C", 0.6667, 0.3333, 0.1765], ["C", 0.8333, 0.6667, 0.1765], ["C", 0.8333, 0.1667, 0.1765], ["Si", 1.0, 0.5, 0.2173], ["Si", 0.1667, 0.8333, 0.2173], ["Si", 0.0, 0.0, 0.2173], ["Si", 0.1667, 0.3333, 0.2173], ["Si", 0.3333, 0.6667, 0.2173], ["Si", 0.3333, 0.1667, 0.2173], ["Si", 0.5, 0.5, 0.2173], ["Si", 0.6667, 0.8333, 0.2173], ["Si", 0.5, 1.0, 0.2173], ["Si", 0.6667, 0.3333, 0.2173], ["Si", 0.8333, 0.6667, 0.2173], ["Si", 0.8333, 0.1667, 0.2173], ["C", 0.1667, 0.6667, 0.2309], ["C", 0.3333, 0.0, 0.2309], ["C", 0.1667, 0.1667, 0.2309], ["C", 0.3333, 0.5, 0.2309], ["C", 0.5, 0.8333, 0.2309], ["C", 0.5, 0.3333, 0.2309], ["C", 0.6667, 0.6667, 0.2309], ["C", 0.8333, 0.0, 0.2309], ["C", 0.6667, 0.1667, 0.2309], ["C", 0.8333, 0.5, 0.2309], ["C", 0.0, 0.8333, 0.2309], ["C", 0.0, 0.3333, 0.2309], ["H", 0.1667, 0.6667, 0.254], ["H", 0.3333, 0.0, 0.254], ["H", 0.1667, 0.1667, 0.254], ["H", 0.3333, 0.5, 0.254], ["H", 0.5, 0.8333, 0.254], ["H", 0.5, 0.3333, 0.254], ["H", 0.6667, 0.6667, 0.254], ["H", 0.8333, 0.0, 0.254], ["H", 0.6667, 0.1667, 0.254], ["H", 0.8333, 0.5, 0.254], ["H", 0.0, 0.8333, 0.254], ["H", 0.0, 0.3333, 0.254], ["O", 0.8224, 0.1781, 0.6251], ["O", 0.6065, 0.6138, 0.6669], ["O", 0.5088, 0.4923, 0.7183], ["Si", 0.1714, 0.5264, 0.6448], ["O", 0.7089, 0.7168, 0.8601], ["O", 0.9081, 0.8932, 0.823], ["Si", 0.524, 0.4659, 0.6846], ["Si", 0.3399, 0.0071, 0.9517], ["O", 0.0681, 0.6323, 0.7388], ["Si", 0.6955, 0.2013, 0.6396], ["O", 0.0894, 0.9413, 0.6631], ["O", 0.8013, 0.636, 0.9643], ["Si", 0.7644, 0.0597, 0.8724], ["Si", 0.7075, 0.005, 0.7623], ["O", 0.319, 0.6268, 0.9646], ["O", 0.5921, 0.8562, 0.7465], ["O", 0.0059, 0.8864, 0.7696], ["Si", 0.7372, 0.7048, 0.9402], ["O", 0.7772, 0.1186, 0.7364], ["Si", 0.5452, 0.6533, 0.8495], ["O", 0.3055, 0.1417, 0.6259], ["O", 0.4662, 0.7469, 0.85], ["O", 0.191, 0.5302, 0.7746], ["B", 0.0002, 0.9625, 0.9338], ["O", 0.1896, 0.913, 0.8199], ["Si", 0.0568, 0.3866, 0.7887], ["O", 0.3468, 0.0296, 0.9181], ["O", 0.6671, 0.7846, 0.961], ["O", 0.4598, 0.4599, 0.624], ["O", 0.0007, 0.8178, 0.867], ["O", 0.9804, 0.8158, 0.7203], ["Si", 0.1689, 0.8626, 0.8541], ["O", 0.8032, 0.3638, 0.7226], ["Si", 0.2967, 0.5432, 0.8911], ["O", 0.0366, 0.3084, 0.7285], ["O", 0.8689, 0.726, 0.6285], ["O", 0.2773, 0.4494, 0.9197], ["O", 0.4654, 0.9548, 0.7117], ["O", 0.8207, 0.8747, 0.6702], ["O", 0.6233, 0.4157, 0.8716], ["O", 0.336, 0.6854, 0.7298], ["O", 0.545, 0.0513, 0.6279], ["O", 0.3587, 0.0445, 0.6725], ["O", 0.3757, 0.7084, 0.9015], ["O", 0.077, 0.2477, 0.7808], ["Si", 0.2697, 0.1059, 0.8995], ["Si", 0.627, 0.5492, 0.7988], ["Si", 0.8717, 0.8631, 0.7896], ["O", 0.0402, 0.06, 0.7341], ["O", 0.2734, 0.0086, 0.7302], ["O", 0.8446, 0.2111, 0.8873], ["Si", 0.2185, 0.6644, 0.7546], ["O", 0.7197, 0.0454, 0.8377], ["B", 0.3417, 0.3948, 0.6413], ["O", 0.3393, 0.1473, 0.9665], ["O", 0.0283, 0.4997, 0.6264], ["O", 0.3171, 0.8749, 0.8706], ["O", 0.3634, 0.0797, 0.7779], ["O", 0.1176, 0.0532, 0.918], ["O", 0.3128, 0.6487, 0.6264], ["O", 0.7404, 0.6998, 0.7844], ["Si", 0.4878, 0.8186, 0.7188], ["Si", 0.879, 0.8565, 0.8568], ["O", 0.1726, 0.5135, 0.6772], ["O", 0.3617, 0.3713, 0.6691], ["Si", 0.0475, 0.5132, 0.8494], ["O", 0.0493, 0.4169, 0.8223], ["O", 0.2033, 0.3667, 0.6287], ["O", 0.6256, 0.5713, 0.9185], ["O", 0.5548, 0.8027, 0.6882], ["B", 0.3724, 0.1078, 0.7494], ["O", 0.676, 0.3298, 0.6247], ["Si", 0.6194, 0.0865, 0.8186], ["O", 0.8756, 0.3306, 0.9753], ["Si", 0.7172, 0.3968, 0.845], ["O", 0.3899, 0.2845, 0.9037], ["O", 0.599, 0.9576, 0.887], ["O", 0.9078, 0.3534, 0.7722], ["O", 0.1157, 0.6822, 0.8454], ["O", 0.278, 0.8054, 0.7752], ["O", 0.877, 0.4505, 0.8571], ["Si", 0.243, 0.9983, 0.6469], ["O", 0.5252, 0.4436, 0.7741], ["O", 0.7594, 0.2663, 0.671], ["O", 0.4806, 0.0027, 0.965], ["O", 0.9994, 0.9973, 0.9629], ["O", 0.9077, 0.5755, 0.689], ["Si", 0.9358, 0.8798, 0.6474], ["O", 0.5146, 0.5678, 0.82], ["Si", 0.3141, 0.9354, 0.7978], ["Si", 0.4403, 0.8371, 0.8765], ["O", 0.8791, 0.8354, 0.9243], ["O", 0.2767, 0.3067, 0.7439], ["O", 0.1844, 0.7925, 0.6939], ["O", 0.6381, 0.818, 0.6296], ["O", 0.864, 0.9803, 0.8739], ["O", 0.4411, 0.5234, 0.876], ["Si", 0.6482, 0.7792, 0.6639], ["O", 0.6367, 0.2347, 0.8322], ["O", 0.1662, 0.3408, 0.9683], ["O", 0.2358, 0.0477, 0.8677], ["O", 0.6235, 0.3922, 0.6836], ["O", 0.4526, 0.4769, 0.9659], ["Si", 0.0299, 0.6988, 0.7108], ["O", 0.4496, 0.9654, 0.8186], ["O", 0.1946, 0.8608, 0.9641], ["O", 0.9796, 0.0082, 0.6239], ["O", 0.7156, 0.4946, 0.8183], ["O", 0.8189, 0.9718, 0.7787], ["O", 0.2058, 0.8603, 0.6256], ["B", 0.0146, 0.9229, 0.7407], ["Si", 0.3188, 0.95, 0.7021], ["Si", 0.8826, 0.2914, 0.7393], ["O", 0.1534, 0.4867, 0.8728], ["Si", 0.4479, 0.3742, 0.7442], ["O", 0.6556, 0.0854, 0.7847], ["Si", 0.5256, 0.4407, 0.8942], ["Si", 0.7774, 0.404, 0.6908], ["O", 0.4746, 0.2392, 0.7383], ["Si", 0.3068, 0.4754, 0.9532], ["Si", 0.1044, 0.2243, 0.7466]]}, "definitions": "The barrier for holes is the channel's valence edge less the insulator's, and that for electrons is the insulator's conduction edge less the channel's. By our own rule, the glass's valence edge passes over one filled level for every 20 anions, which in oxides usually puts it 0.2 to 0.7 eV under the highest, and with nitrogen can put it further. Its conduction edge passes over up to as many empty levels that are spread over fewer than ten atoms.", "run_times": ["r²SCAN and HSE06 on the channel's crystal (8 atoms): 8 s on 16 vCPUs (Intel Xeon).", "melt, quench and vibrations of the glass with PET-MAD, 6 runs (118 atoms): 2,269 to 2,342 s each on 4 vCPUs (AMD EPYC).", "r²SCAN relaxation of the glass in the DFT code, 6 runs (118 atoms): 123 to 298 s each on 16 vCPUs (AMD EPYC).", "levels of the glass in the DFT code, once with HSE06 and twice with dielectric-dependent PBE0, 6 runs (118 atoms): 240 to 403 s each on 16 vCPUs (AMD EPYC, Intel Xeon).", "melt and quench of the insulator on the channel with PET-MAD, 10 runs (289 atoms): 617 to 1,754 s each on 16 vCPUs (AMD EPYC, Intel Xeon).", "r²SCAN relaxation of the stack in the DFT code, 10 runs (385 atoms): 186 to 475 s each on 16 vCPUs (Intel Xeon)."]}